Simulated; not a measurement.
{"material": "amorphous SiO₂/largely crystalline HfO₂ with an oxide layer of Ho, at 3.6×10¹⁴ cations/cm²", "family": "thinner and thicker dipole layers between amorphous silica and largely crystalline hafnia", "design": {"dopant": "Ho", "codopant": null, "share": 50, "cations": 4}, "added_cations_1e14_per_cm2": {"Ho": 3.63}, "method": "Learned potentials made this structure. NEP89 quenched the two films, and PET-MAD relaxed them, and then, with every mass set to 25 u, melted the middle of the stack at 5000 K, held it at 3200 K for 4.5 ps, cooled it to 1400 K in 9 ps and then to 100 K, and relaxed it. r²SCAN in our DFT code at 500 eV (PAW, Γ point, dipole correction) then relaxed it for up to 12 steps, towards 0.12 eV/Å. Atoms tagged 0 stayed where the potentials put them, and those tagged 2 moved as one body. The undoped stacks' and crystalline oxides' values were calculated beforehand in our DFT code, with the same PAW files. A threshold shift is the vacuum step of a blank, which is the same stack with a layer of HfO₂, less this stack's. The learned potential is poor for open 4f shells, so it melted Y in place of Ho, and only the DFT relaxation tells the two apart. There Ho is trivalent, with its 4f electrons held in the core, so their levels are left out of the gap. The blank's layer has as many cations as this one. What HSE06 adds to the blank is taken from a blank with eight. No cell was tested for whether bonds still join the silica to the hafnia.", "check_against_measurements": "At this dose the method failed its check. With La, Al and Y, mean shifts from the blank were 0.165 V off, where predicting no shift gives 0.166, though the three came out in the measured order. From the stack with no layer, which wasn't the check's zero, they were 0.05 V off. The measured values were interpolated or scaled from other doses, and the other elements and quantities are unchecked at this one. No measured shift was compared for Ho.", "limits": "There is no silicon channel, gate metal or fixed charge, and the layer was put at the interface by hand. The potentials have no explicit long-range electrostatics. PET-MAD's energies favour large dipoles more than r²SCAN's do, so it probably exaggerates differences between layers. The slab's free faces can set its gap. The melt's height is fixed by an assumed volume for each oxide, which the added thickness mostly repeats.", "note": "This is one small glass. Its step scatters from glass to glass by 0.6 to 1.2 V, depending on the layer, so only the mean of many is a prediction. A state's shares are as our DFT code divides it among the atoms, and another division would give other shares.", "caution": "Some of these results are doubtful; see the notes after them.", "zero_of_the_shifts": "The blank only adds HfO₂ to HfO₂, which should shift nothing, yet its vacuum step lies 0.21 ± 0.05 V from that of the stack with no layer, for an unknown cause. So the zero of these shifts is unsure by about that much, and those from the blank were mostly more negative than the measured ones. This layer's mean shift is negative from the blank and positive from the stack with no layer, so the calculation doesn't show which way it moves a threshold.", "threshold_shift_of_all_cells_V": {"mean": -0.063, "standard_error": 0.062, "cells": 128, "mean_from_the_stack_with_no_layer": 0.15}, "r2SCAN": {"vacuum_step_hafnia_less_silica_eV": -1.37, "slab_gap_eV": 4.436, "highest_filled_state_shares": {"Si": 0.0, "O": 0.95, "Hf": 0.04, "Ho": 0.0}, "lowest_empty_state_shares": {"Si": 0.01, "O": 0.52, "Hf": 0.44, "Ho": 0.03}, "threshold_shift_V": -0.493, "largest_force_left_eV_per_angstrom": 0.03, "dopants": {"Ho": {"effective_coordination_number": 5.6, "oxygen_bond_angstrom": 2.266, "share_of_its_oxygens_on_Si": 0.29, "share_of_its_oxygens_on_Hf": 0.81}}, "Si_O_Si_bridges": 45, "oxygens_on_one_Si": 6, "O_O_bonds": 0}, "structure_from_the_learned_potentials": {"cell_angstrom": [10.5, 10.5, 28.0], "elements": "Si O Si O O O O O O Si O O O O Si Si O Si O Si O O O O Si O Si Si O O Si O O Si Si Si O O O Si O Si O O O Si Si Si Si O O O O O O O O O O O Si Si O O Si O O Si O O O O Hf O O O O O O O O O O O Hf Hf Hf O Hf O O O O O Hf Hf O O Hf O Hf O O O Hf O O O O Hf Hf O O Hf O O O O Hf Hf O O Hf Hf O O Hf O O Hf O O O Hf Hf O O O Hf O Hf O Hf O O Ho O O O Ho Ho O Ho O", "tags": "1110101011001010111000011000011000001001101011011110011011100010000111001111212221121112122211122121222212112221222121112112111221111221122122221111111111", "positions_angstrom": [[5.151, 9.84, 11.666], [0.052, 0.75, 10.3], [2.755, 0.54, 13.147], [9.895, 1.526, 6.254], [7.053, 3.028, 12.435], [2.95, 8.216, 5.532], [3.711, 9.866, 12.484], [3.954, 6.67, 8.957], [9.606, 2.28, 12.106], [10.262, 0.733, 11.895], [7.539, 0.433, 5.486], [5.524, 9.154, 5.457], [1.125, 7.071, 11.969], [8.316, 4.594, 7.898], [7.985, 9.16, 11.507], [4.426, 3.384, 8.78], [5.403, 2.237, 14.242], [7.264, 4.43, 9.116], [1.842, 2.535, 10.5], [0.412, 2.685, 6.797], [1.203, 8.597, 7.444], [1.874, 0.763, 8.422], [1.94, 2.366, 6.381], [7.147, 5.677, 10.178], [7.745, 6.109, 11.643], [10.326, 4.081, 6.232], [7.068, 9.426, 5.927], [8.041, 10.284, 8.527], [0.317, 2.795, 8.426], [4.925, 9.105, 10.234], [3.104, 3.103, 11.346], [9.375, 7.399, 7.478], [2.1, 6.208, 7.026], [9.219, 7.242, 5.86], [4.06, 9.236, 6.187], [2.875, 1.327, 7.232], [2.789, 4.508, 11.967], [3.12, 4.274, 8.452], [8.546, 5.795, 5.535], [8.398, 3.283, 11.595], [6.509, 9.113, 12.246], [1.636, 7.568, 6.254], [8.407, 7.582, 11.486], [5.764, 4.244, 8.427], [7.944, 3.236, 10.037], [6.318, 1.67, 13.013], [8.265, 1.59, 6.363], [3.926, 8.304, 9.214], [1.303, 7.439, 10.446], [4.406, 3.032, 10.367], [7.726, 9.904, 10.062], [0.289, 7.352, 5.327], [3.415, 0.221, 6.188], [0.076, 5.886, 14.511], [2.496, 8.474, 9.98], [9.588, 9.929, 8.191], [8.914, 4.858, 11.91], [5.623, 0.905, 11.754], [9.199, 10.034, 12.173], [7.849, 1.303, 7.942], [10.303, 8.498, 8.241], [2.657, 5.803, 8.501], [1.496, 6.029, 9.599], [7.112, 9.356, 7.559], [8.732, 4.411, 6.354], [4.313, 8.902, 7.738], [8.168, 8.371, 5.326], [1.002, 1.704, 9.413], [3.245, 2.046, 12.616], [10.471, 8.112, 9.789], [4.19, 2.051, 7.878], [7.878, 3.098, 5.861], [7.7, 9.748, 17.411], [9.178, 3.219, 16.734], [0.671, 5.995, 19.12], [3.906, 8.371, 18.05], [0.712, 4.29, 22.673], [4.3, 1.103, 18.797], [4.213, 4.29, 22.673], [0.713, 9.539, 22.674], [9.465, 1.881, 20.664], [2.29, 0.356, 17.19], [1.604, 3.609, 14.434], [7.713, 9.538, 22.673], [3.447, 2.968, 14.816], [2.449, 6.965, 18.511], [5.79, 7.313, 18.337], [4.214, 9.539, 22.673], [0.512, 9.962, 17.116], [5.964, 9.856, 20.854], [5.962, 1.883, 20.664], [9.464, 9.856, 20.853], [7.707, 5.928, 18.982], [7.721, 0.654, 19.002], [0.283, 7.239, 15.825], [2.462, 8.388, 22.244], [4.21, 7.098, 22.611], [7.461, 0.88, 13.826], [9.464, 3.139, 22.246], [6.131, 3.378, 17.13], [4.214, 5.724, 21.143], [7.716, 4.289, 22.674], [7.716, 7.097, 22.614], [4.215, 1.849, 22.62], [9.44, 7.197, 18.606], [2.463, 4.608, 20.855], [6.063, 8.766, 16.803], [7.624, 8.398, 18.843], [9.464, 4.603, 20.851], [5.964, 3.138, 22.247], [9.464, 8.388, 22.245], [0.742, 3.149, 18.356], [0.714, 7.097, 22.618], [4.215, 0.477, 21.148], [2.458, 7.134, 20.66], [4.22, 5.993, 18.983], [0.714, 1.848, 22.619], [6.319, 0.794, 16.874], [6.103, 5.585, 14.729], [9.508, 2.098, 18.507], [2.465, 1.886, 20.665], [2.888, 2.974, 16.775], [7.748, 4.661, 17.354], [2.464, 3.14, 22.248], [9.314, 0.642, 16.942], [0.603, 0.686, 19.002], [2.346, 1.894, 18.446], [5.965, 4.606, 20.855], [5.964, 7.132, 20.662], [6.174, 2.024, 18.558], [7.52, 4.39, 15.162], [6.308, 6.167, 16.72], [7.863, 3.241, 18.925], [7.715, 0.474, 21.146], [0.713, 5.726, 21.144], [1.066, 9.008, 15.479], [6.724, 6.114, 12.89], [7.714, 1.847, 22.616], [0.715, 0.476, 21.147], [3.141, 0.72, 14.711], [7.716, 5.723, 21.144], [9.467, 7.131, 20.662], [5.964, 8.389, 22.244], [2.465, 9.86, 20.856], [4.409, 4.717, 14.702], [0.766, 4.229, 16.365], [9.516, 5.915, 17.027], [1.818, 6.263, 16.688], [9.265, 8.506, 16.811], [0.845, 5.069, 12.702], [7.453, 2.195, 15.49], [0.79, 8.352, 18.275], [4.292, 10.145, 16.702], [1.146, 0.474, 12.746]]}, "structure_after_r2SCAN": {"cell_angstrom": [10.5, 10.5, 28.0], "elements": "Si O Si O O O O O O Si O O O O Si Si O Si O Si O O O O Si O Si Si O O Si O O Si Si Si O O O Si O Si O O O Si Si Si Si O O O O O O O O O O O Si Si O O Si O O Si O O O O Hf O O O O O O O O O O O Hf Hf Hf O Hf O O O O O Hf Hf O O Hf O Hf O O O Hf O O O O Hf Hf O O Hf O O O O Hf Hf O O Hf Hf O O Hf O O Hf O O O Hf Hf O O O Hf O Hf O Hf O O Ho O O O Ho Ho O Ho O", "tags": "1110101011001010111000011000011000001001101011011110011011100010000111001111212221121112122211122121222212112221222121112112111221111221122122221111111111", "positions_angstrom": [[5.116, 9.875, 11.632], [0.001, 0.758, 10.275], [2.699, 0.566, 13.095], [9.895, 1.526, 6.254], [6.998, 3.077, 12.38], [2.95, 8.216, 5.532], [3.672, 9.903, 12.44], [3.954, 6.67, 8.957], [9.559, 2.316, 12.067], [10.207, 0.767, 11.868], [7.539, 0.433, 5.486], [5.524, 9.154, 5.457], [1.127, 7.097, 11.963], [8.316, 4.594, 7.898], [7.945, 9.2, 11.511], [4.426, 3.384, 8.78], [5.26, 2.383, 14.1], [7.255, 4.45, 9.093], [1.804, 2.538, 10.476], [0.412, 2.685, 6.797], [1.203, 8.597, 7.444], [1.874, 0.763, 8.422], [1.94, 2.366, 6.381], [7.155, 5.738, 10.094], [7.693, 6.155, 11.578], [10.326, 4.081, 6.232], [7.068, 9.426, 5.927], [8.041, 10.284, 8.527], [0.317, 2.795, 8.426], [4.923, 9.098, 10.221], [3.053, 3.132, 11.307], [9.375, 7.399, 7.478], [2.1, 6.208, 7.026], [9.219, 7.242, 5.86], [4.06, 9.236, 6.187], [2.875, 1.327, 7.232], [2.725, 4.534, 11.925], [3.12, 4.274, 8.452], [8.546, 5.795, 5.535], [8.352, 3.321, 11.567], [6.469, 9.17, 12.248], [1.636, 7.568, 6.254], [8.377, 7.626, 11.49], [5.764, 4.244, 8.427], [7.916, 3.256, 10.012], [6.201, 1.746, 12.929], [8.265, 1.59, 6.363], [3.926, 8.3, 9.206], [1.304, 7.455, 10.438], [4.38, 3.051, 10.367], [7.708, 9.931, 10.062], [0.289, 7.352, 5.327], [3.415, 0.221, 6.188], [-0.12, 5.926, 14.358], [2.497, 8.482, 9.968], [9.588, 9.929, 8.191], [8.852, 4.902, 11.871], [5.557, 0.947, 11.663], [9.146, 10.079, 12.192], [7.849, 1.303, 7.942], [10.303, 8.498, 8.241], [2.657, 5.803, 8.501], [1.494, 6.041, 9.596], [7.112, 9.356, 7.559], [8.732, 4.411, 6.354], [4.313, 8.902, 7.738], [8.168, 8.371, 5.326], [0.979, 1.692, 9.401], [3.163, 2.073, 12.572], [10.468, 8.119, 9.788], [4.19, 2.051, 7.878], [7.878, 3.098, 5.861], [7.397, 9.926, 17.212], [8.948, 3.429, 16.542], [0.357, 6.19, 18.902], [3.597, 8.55, 17.86], [0.397, 4.493, 22.459], [4.004, 1.242, 18.603], [3.899, 4.493, 22.46], [0.398, 9.742, 22.46], [9.15, 2.084, 20.45], [1.971, 0.504, 17.005], [1.421, 3.692, 14.298], [7.398, 9.741, 22.459], [3.285, 3.099, 14.69], [2.15, 7.158, 18.303], [5.502, 7.489, 18.144], [3.9, 9.741, 22.46], [0.193, 10.135, 16.875], [5.649, 10.059, 20.64], [5.647, 2.086, 20.45], [9.15, 10.058, 20.639], [7.399, 6.125, 18.769], [7.421, 0.848, 18.799], [-0.009, 7.371, 15.599], [2.148, 8.591, 22.03], [3.895, 7.301, 22.397], [7.3, 0.944, 13.782], [9.15, 3.342, 22.032], [5.842, 3.57, 16.933], [3.899, 5.926, 20.93], [7.401, 4.492, 22.46], [7.401, 7.3, 22.4], [3.9, 2.052, 22.407], [9.149, 7.394, 18.39], [2.148, 4.811, 20.641], [5.755, 8.945, 16.644], [7.336, 8.598, 18.653], [9.15, 4.806, 20.637], [5.649, 3.341, 22.033], [9.15, 8.591, 22.031], [0.478, 3.319, 18.149], [0.399, 7.3, 22.404], [3.9, 0.679, 20.934], [2.143, 7.337, 20.446], [3.917, 6.178, 18.773], [0.4, 2.051, 22.406], [6.023, 0.988, 16.689], [5.857, 5.73, 14.56], [9.229, 2.286, 18.302], [2.151, 2.089, 20.452], [2.681, 3.11, 16.624], [7.479, 4.843, 17.157], [2.149, 3.343, 22.034], [8.992, 0.847, 16.718], [0.273, 0.858, 18.79], [2.047, 2.038, 18.251], [5.65, 4.809, 20.642], [5.65, 7.334, 20.448], [5.873, 2.218, 18.353], [7.257, 4.534, 14.997], [6.05, 6.359, 16.512], [7.578, 3.425, 18.708], [7.4, 0.676, 20.932], [0.398, 5.928, 20.93], [0.744, 9.16, 15.258], [6.588, 6.171, 12.737], [7.399, 2.05, 22.402], [0.4, 0.679, 20.933], [3.072, 0.758, 14.654], [7.401, 5.926, 20.93], [9.152, 7.334, 20.448], [5.649, 8.592, 22.03], [2.15, 10.063, 20.643], [4.162, 4.864, 14.564], [0.529, 4.397, 16.182], [9.234, 6.112, 16.809], [1.537, 6.428, 16.486], [8.959, 8.694, 16.605], [0.749, 5.097, 12.599], [7.256, 2.341, 15.375], [0.484, 8.534, 18.046], [4.017, 10.344, 16.589], [1.098, 0.502, 12.694]]}, "notes_on_the_results": {"known_limit": "Where our DFT code holds a lanthanide's 4f shell in the core, it uses pslibrary's PAW files with an added f projector. That projector was set by agreement with VASP, so a repeat in VASP isn't wholly independent. "}, "run_times": ["melt and quench of 2 cells with the learned potential PET-MAD, 64 runs (154 atoms): 1,901 to 5,498 s each on 4 vCPUs (AMD EPYC, Intel Xeon).", "r²SCAN relaxation in our DFT code, 128 runs (154 atoms): 103 to 530 s each on 16 vCPUs (AMD EPYC, Intel Xeon).", "HSE06 single point in our DFT code, 4 runs (154 atoms): 610 to 1,066 s each on 16 vCPUs (AMD EPYC, Intel Xeon)."]}